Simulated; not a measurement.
{"material": "amorphous Al₈₀Ca₂₀ oxynitride with 41% N", "family": "silicate glasses and oxynitrides", "design": {"base": "Al", "second": "Ca", "second_percent": 20, "third": null, "third_percent": 0, "fourth": null, "fourth_percent": 0, "nitrogen": 41}, "nominal_atomic_percent": {"Al": 37.01, "Ca": 9.25, "N": 22.03, "O": 31.71}, "method": "One cell of this glass, which learned potentials quenched from the melt and DFT then relaxed. One cell's values scatter about the glass's. Springs kept the hot anions from pairing. So fast a quench leaves more disorder than a real glass has, and the composition may really crystallise or unmix. VASP then calculated the cells in r²SCAN+rVV10 at one k-point, without spin. A learned potential proposes how the ions follow a strain or a field, and directions in which it slides are pinned. That can leave one cell's modulus a fifth too high. The moduli are Voigt's averages, an upper bound. Neighbours are counted within 1.32 times the cation's usual distance to its three nearest anions, and their means are over the cations. The mean bond length averages each kind of bond's median. The formation energy is from the elements' crystals and molecules, with no correction. The electrons' responses are plain r²SCAN's. The spectrum is of independent electrons on a finer mesh, with the empty bands raised by HSE06's shift. Tauc's line is fitted where α is 30,000 to 200,000 per cm, and no gap is given where it ends well below the cells' lowest transitions. The index is at 633 nm, from ε∞ in a finite field, with that spectrum's dispersion.", "check_against_measurements": {"summary": "Against measurements on dense films and bulk glasses of oxides and oxynitrides, this method's mean error, and its root-mean-square error in a change, were: density 1% low and 5% (45 cases); Young's modulus 18% low and 21% (29 cases); index 1% high and 3% (34 cases); dielectric constant κ 3% low and 37% (76 cases); Tauc gap 13% low and 23% (31 cases, and 1 with no value). Over amorphous materials of all sorts, they were 1% high and 2% for 50 bond lengths, and 1% high and 13% for 53 coordination numbers. No formation energy or thermal conductivity was compared.", "properties": {"density": {"bar": "met", "least_change_taken_as_resolved": "12%"}, "Young's modulus": {"bar": "missed, with an error in a change of 21% (23% among films), against a bar of 11% and 64% for predicting no change", "least_change_taken_as_resolved": "26%"}, "refractive index": {"bar": "missed, with an error in a change of 4.1% among films, against a bar of 3.5% and 19% for predicting no change", "least_change_taken_as_resolved": "7%"}, "dielectric constant κ": {"bar": "missed, with an error in a change of 37% (45% among films), against a bar of 15% and 90% for predicting no change", "least_change_taken_as_resolved": "45%"}, "Tauc gap": {"bar": "missed, with an error in a change of 23%, against a bar of 9% and 39% for predicting no change", "least_change_taken_as_resolved": "26%"}, "mean bond length": {"bar": "missed, with an error in a change of 2.7% among films, against a bar of 2% and 22% for predicting no change", "least_change_taken_as_resolved": "4%"}, "mean coordination number": {"bar": "missed, with an error in a change of 13% (15% among films), against a bar of 10% and 69% for predicting no change", "least_change_taken_as_resolved": "17%"}}}, "atoms_in_the_cell": {"Al": 36, "Ca": 9, "N": 22, "O": 30}, "density_g_per_cm3": 2.979, "youngs_modulus_gpa": 129.359, "mean_coordination": 4.333, "mean_bond_length_angstrom": 1.979, "formation_energy_ev_per_atom": -2.385, "static_dielectric_constant": 10.319, "refractive_index": 1.869, "tauc_gap_ev": 4.399, "bulk_modulus_gpa": 91.157, "shear_modulus_gpa": 51.191, "electronic_dielectric_constant": 3.395, "hse06_gap_between_levels_at_gamma_ev": 3.752, "failures": [], "structure_from_the_learned_potential": {"cubic_cell_side_angstrom": 10.59, "positions_angstrom": {"Al": [[5.007, 1.789, 2.494], [10.185, 7.789, 10.549], [2.657, 9.531, 5.595], [6.082, 3.58, 8.575], [5.068, 9.981, 4.072], [9.421, 6.369, 5.362], [3.852, 3.497, 0.174], [1.65, 5.105, 3.826], [1.111, 0.895, 7.124], [3.494, 1.967, 8.007], [7.532, 2.2, 0.623], [7.487, 8.385, 4.144], [5.03, 7.453, 6.118], [2.007, 8.758, 8.481], [4.393, 4.958, 2.735], [5.744, 9.911, 7.065], [9.255, 4.948, 10.563], [5.897, 7.568, 1.848], [6.608, 5.208, 0.453], [4.034, 5.016, 5.647], [1.477, 5.246, 1.234], [8.638, 0.922, 5.976], [8.514, 3.7, 5.722], [2.188, 0.727, 9.955], [7.254, 7.418, 9.317], [5.006, 8.49, 9.498], [8.563, 5.034, 8.078], [7.751, 0.891, 3.407], [5.199, 0.96, 9.618], [6.637, 5.615, 4.008], [1.192, 3.381, 9.388], [3.24, 7.604, 3.424], [1.876, 6.849, 5.898], [1.32, 3.893, 6.444], [0.262, 6.075, 8.241], [3.734, 9.915, 1.315]], "Ca": [[9.18, 1.937, 8.803], [9.227, 3.67, 2.998], [0.035, 0.492, 1.22], [7.87, 9.627, 0.853], [5.925, 2.209, 5.894], [10.509, 8.853, 3.428], [2.537, 1.934, 3.945], [3.715, 5.713, 8.865], [8.987, 8.885, 7.356]], "N": [[9.939, 0.519, 7.074], [7.85, 5.732, 9.624], [4.534, 8.741, 2.6], [9.401, 6.43, 7.184], [6.665, 1.364, 1.989], [5.293, 4.402, 10.042], [4.538, 9.334, 5.741], [3.5, 6.766, 5.078], [6.166, 8.368, 7.979], [10.237, 4.431, 9.037], [1.765, 2.646, 7.692], [5.996, 7.514, 0.056], [3.659, 1.883, 9.894], [5.959, 5.758, 2.247], [2.521, 4.042, 5.059], [2.121, 10.546, 8.327], [2.292, 4.455, 10.41], [7.594, 3.629, 7.38], [2.748, 5.975, 2.523], [8.296, 5.149, 4.551], [8.142, 3.898, 0.963], [8.069, 2.15, 4.757]], "O": [[1.731, 8.404, 6.697], [5.222, 4.506, 4.406], [9.371, 0.263, 3.096], [6.858, 10.032, 4.11], [1.977, 0.563, 5.574], [3.574, 0.856, 2.106], [0.706, 7.613, 9.129], [10.19, 8.907, 1.242], [2.162, 9.978, 0.519], [0.797, 1.842, 10.199], [7.503, 8.07, 2.451], [10.472, 6.116, 0.717], [9.003, 8.115, 4.967], [4.906, 5.862, 6.963], [6.333, 7.224, 4.85], [3.435, 7.942, 9.036], [0.594, 6.354, 4.708], [8.753, 0.999, 0.165], [4.957, 10.031, 10.477], [8.726, 8.382, 9.644], [4.804, 1.216, 4.212], [4.201, 3.35, 2.009], [7.235, 0.136, 6.647], [6.611, 2.024, 9.591], [4.65, 3.236, 7.449], [4.903, 0.679, 7.859], [1.673, 5.625, 7.233], [10.276, 3.749, 5.874], [0.783, 4.187, 2.571], [2.101, 8.871, 4.003]]}}, "structure_relaxed_by_dft": {"cubic_cell_side_angstrom": 10.573, "positions_angstrom": {"Al": [[4.985, 1.791, 2.493], [10.172, 7.773, 10.528], [2.643, 9.53, 5.593], [6.073, 3.582, 8.551], [5.049, 9.968, 4.061], [9.406, 6.367, 5.351], [3.845, 3.492, 0.177], [1.642, 5.092, 3.818], [1.107, 0.908, 7.115], [3.482, 1.96, 7.986], [7.515, 2.194, 0.615], [7.473, 8.374, 4.138], [5.018, 7.443, 6.115], [1.996, 8.752, 8.463], [4.381, 4.946, 2.745], [5.731, 9.9, 7.044], [9.243, 4.933, 10.549], [5.885, 7.548, 1.84], [6.597, 5.195, 0.455], [4.036, 4.99, 5.663], [1.482, 5.245, 1.23], [8.63, 0.916, 5.967], [8.508, 3.692, 5.705], [2.192, 0.725, 9.95], [7.237, 7.398, 9.297], [5.003, 8.49, 9.475], [8.551, 5.029, 8.069], [7.723, 0.887, 3.399], [5.195, 0.96, 9.602], [6.628, 5.607, 4.003], [1.194, 3.381, 9.372], [3.231, 7.593, 3.429], [1.873, 6.838, 5.895], [1.319, 3.883, 6.426], [0.27, 6.059, 8.232], [3.726, 9.886, 1.317]], "Ca": [[9.169, 1.953, 8.791], [9.216, 3.65, 2.991], [0.038, 0.491, 1.222], [7.884, 9.616, 0.864], [5.921, 2.211, 5.883], [10.489, 8.812, 3.411], [2.517, 1.94, 3.925], [3.734, 5.724, 8.879], [8.965, 8.874, 7.353]], "N": [[9.919, 0.517, 7.083], [7.833, 5.715, 9.612], [4.533, 8.719, 2.598], [9.392, 6.419, 7.173], [6.645, 1.362, 1.979], [5.288, 4.382, 10.029], [4.521, 9.318, 5.732], [3.5, 6.75, 5.082], [6.166, 8.359, 7.964], [10.215, 4.417, 9.019], [1.756, 2.647, 7.685], [5.973, 7.487, 0.045], [3.657, 1.884, 9.876], [5.95, 5.74, 2.242], [2.523, 4.036, 5.048], [2.117, 10.541, 8.313], [2.294, 4.457, 10.388], [7.584, 3.627, 7.359], [2.742, 5.973, 2.519], [8.292, 5.141, 4.537], [8.129, 3.886, 0.963], [8.056, 2.141, 4.746]], "O": [[1.715, 8.395, 6.684], [5.22, 4.495, 4.409], [9.332, 0.245, 3.072], [6.839, 10.015, 4.098], [1.98, 0.586, 5.57], [3.558, 0.84, 2.115], [0.712, 7.6, 9.116], [10.168, 8.897, 1.232], [2.158, 9.948, 0.516], [0.81, 1.848, 10.2], [7.494, 8.047, 2.444], [10.457, 6.109, 0.712], [8.991, 8.11, 4.963], [4.907, 5.854, 6.972], [6.323, 7.216, 4.844], [3.435, 7.944, 8.998], [0.595, 6.346, 4.698], [8.743, 1.0, 0.163], [4.954, 10.016, 10.465], [8.71, 8.361, 9.629], [4.798, 1.223, 4.207], [4.178, 3.343, 2.01], [7.223, 0.141, 6.633], [6.609, 2.021, 9.563], [4.634, 3.236, 7.423], [4.895, 0.68, 7.845], [1.67, 5.606, 7.219], [10.267, 3.714, 5.843], [0.79, 4.17, 2.557], [2.096, 8.865, 3.998]]}}, "run_times": ["melt and quench on the learned potential PET-MAD-S 1.6, 5 runs (95 to 102 atoms): 3,062 to 7,076 s each on 4 vCPUs (AMD EPYC, Intel Xeon).", "r²SCAN+rVV10 relaxation in VASP, 6 runs (95 to 102 atoms): 179 to 1,057 s each on 16 vCPUs (AMD EPYC, Intel Xeon).", "r²SCAN response to a field in VASP, 4 runs (95 to 102 atoms): 567 to 929 s each on 16 vCPUs (AMD EPYC, Intel Xeon).", "r²SCAN+rVV10 force constants in VASP, 4 runs (95 to 102 atoms): 423 to 552 s each on 16 vCPUs (AMD EPYC, Intel Xeon).", "r²SCAN+rVV10 elastic constants in VASP, 6 runs (95 to 102 atoms): 570 to 1,006 s each on 16 vCPUs (AMD EPYC, Intel Xeon).", "HSE06 levels in VASP, 4 runs (95 to 102 atoms): 80 to 241 s each on 16 vCPUs (AMD EPYC, Intel Xeon).", "r²SCAN optical spectrum in VASP, 4 runs (95 to 102 atoms): 346 to 671 s each on 16 vCPUs (AMD EPYC, Intel Xeon).", "melt and quench on the learned potential PET-MAD-S 1.6 (with VASP's single points, to correct its pressure) (102 atoms): 5,071 s on 4 vCPUs (AMD EPYC)."]}